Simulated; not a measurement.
{"formula": "Cu2SiS3", "space_group": "Cc", "property": "vacancy", "of": {"defect": "Si vacancy", "ends_as": "Cu on Si's site beside a vacancy of Cu", "charge": 0}, "method": {"name": "r²SCAN supercell, relaxed in a fixed cell", "program": "dft", "known_error": "In 25 pure metals the vacancy's energy was 0.3 eV from the measured one on average and up to 1.1 eV off, and five vacancies other than O's in compounds with a gap were 0.2 to 1.1 eV too low; no alloy or metallic compound was checked, and of magnetic compounds only two oxides, whose O vacancies were 0.3 and 0.9 eV too high."}, "notes": ["Those differ slightly, which adds to the error of any difference between the runs, and can by itself fail a check.", "It is in a supercell of 60 atoms that repeats every 10.2 Å.", "In the compound the chemical potential of Si is at most its element's, and wherever it is lower, the vacancy costs less by as much.", "Only the neutral defect was calculated, though in a crystal with a gap a charged one may cost less.", "The remaining notes are on the crystal's structure and ground state.", "r²SCAN puts Cu's and Ag's filled d levels too high, so such a compound's gap is typically 0.6 to 1.1 eV too narrow, and can close."], "caution": "Some of these results are doubtful; see the notes after them.", "structure": {"cell": {"a": 6.308, "b": 11.103, "c": 6.288, "beta": 108.32}, "sites": [["Cu", "4a", 0, 0.0875, 0], ["Cu", "4a", 0, 0.2549, 0.4969], ["Si", "4a", 0.0215, 0.4152, 0.0197], ["S", "4a", 0.3716, 0.4158, 0.1168], ["S", "4a", 0.3821, 0.2387, 0.6171], ["S", "4a", 0.387, 0.0758, 0.1442]], "relaxed_in": "r²SCAN", "starting_structure": "a calculated one from the Materials Project"}, "values": {"formation_energy_with_its_atom_put_in_its_element_eV": 1.99, "the_same_with_no_atom_moved_eV": 3.65, "element_as": "Si (space group Fd-3m)", "change_of_net_moment_muB": null}, "ground_state": {"method": "r²SCAN", "program": "dft", "energy_above_hull_meV_per_atom": 6, "magnetic_order": "none"}, "notes_on_the_results": {"notes": ["Relaxing moves the nearest atoms: 4 S by 0.09 Å outwards on average. One Cu atom moves into the empty site and leaves its own, so the defect is an antisite beside a vacancy of Cu. The distances that shorten by 0.4 Å or more, to under 3.6 Å, are 1 Cu–S from 4.28 to 2.21 Å, 1 Cu–S from 5.51 to 2.21 Å, 1 Cu–S from 4.14 to 2.31 Å and 1 Cu–Cu from 5.23 to 3.55 Å.", "It has a moment of 0.98 μB. This cell's electrons don't divide between the spins in whole numbers, as a lone defect's would, so its moment is unsure. The crystal's gap in r²SCAN is 1.62 eV, and the vacancy leaves 4.0 empty states about 0.2 eV above the valence band.", "A learned potential (PET-OMat) gave DFT its first guess. It also pushed the atoms around this vacancy to look for other minima, and the lowest that it reached in that way led DFT to a higher form. Six further starting structures for DFT had a new bond or two between the vacancy's anions. Those gave no clearly lower form. The potential also relaxed nearby atoms of other elements into the empty site. Only its lowest result was a further starting structure for DFT, with one Cu moved in from 3.7 Å away. That led to the lowest form. No run began with a new bond between the anions around the site that the Cu left, which might lower the form with the moved Cu. A form with the site still empty could persist behind a barrier, which wasn't calculated. Such a search can miss a still lower form. Also relaxed: the same site from a starting structure with bonded anions, 0.94 eV higher (its largest move is Cu's 0.16 Å); the same site from its first guess, 0.96 eV higher (its largest move is Cu's 0.19 Å); the same site from a pushed guess, 1.29 eV higher (its largest move is S's 0.74 Å and its shortest new contact is S–S at 2.12 Å); the same site from a starting structure with bonded anions, 1.83 eV higher; the same site from a starting structure with bonded anions, 2.06 eV higher; the same site from a starting structure with bonded anions, 2.86 eV higher. Part of that comparison is only on the relaxation's coarser k-points."]}, "run_times": {"this_property": ["The learned potential PET-OMat, relaxations of a supercell with a vacancy (59 atoms, 1 defect position): 51 s on 16 vCPUs (AMD EPYC).", "r²SCAN relaxation in a fixed cell, 14 runs (59 atoms, 6 k-points): from 23 s (5 steps) to 74 s (spin-polarised, 5 steps) on 16 vCPUs, summing to 12 min.", "r²SCAN relaxation in a fixed cell, 2 runs (6 k-points, 5 steps): 3.5 min (59 atoms) and 4.2 min (60 atoms) on 4 vCPUs (Intel Xeon).", "r²SCAN single point, 22 runs (59 atoms): from 20 s (6 k-points) to 1.9 min (6 k-points, spin-polarised) on 16 vCPUs (AMD EPYC), summing to 18 min.", "r²SCAN single point, 8 runs: from 13 s (12 atoms, 30 k-points) to 7.7 min (59 atoms, 6 k-points, spin-polarised) on 4 vCPUs (Intel Xeon), summing to 28 min.", "r²SCAN single point (59 atoms, 6 k-points, spin-polarised): 4.1 min on 16 vCPUs (AMD EPYC).", "Together these used 12 vCPU-hours.", "Its runs, timed or not, include those on the perfect crystal, but not any shared ones behind its element's energy.", "Besides those, the learned potential PET-OMat, relaxations with an atom of another element moved into the empty site: 7 min on 16 vCPUs (AMD EPYC), for 64 vacancies at once."]}}